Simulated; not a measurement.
{"formula": "Cr4Mn", "space_group": "I4/m", "property": "orbital make-up of the electronic states", "method": {"name": "r²SCAN, with Löwdin's projections of the states", "program": "our DFT code", "known_error": "In our tests on 61 crystals, our DFT code and VASP agreed within 0.05 eV on a centre and 1 point on a share nine times in ten, but another choice of orbitals often changes a share by 10 to 60% of itself, and typically moves a centre by 0.1 eV, or by 0.3 for an early metal's d and 0.7 for a metal's p."}, "notes": ["Our DFT code projects the states on free atoms' orbitals, made orthogonal by Löwdin's method, and our own script averages over energy, so counts and shares are approximate.", "A shell's centre is the mean energy of the middle 80% of its filled states, over all its element's atoms, and its marks are the means around their 10% and 90% points. Its count includes its share of the bonds, so a formally empty shell has one too.", "Energies are from the Fermi level, and states are counted down to −12 eV, or −17 for Cr 3d. A shell may have gaps between its marks, so its centre is a mean and needn't be a level. Weight in a distant band can pull a mark far out, and the centre too.", "Densities of states are of both spins, and are converged to about 5%, except beside narrow peaks and in dips. Those at the Fermi level are averaged over about 0.1 eV, so beside a steep edge they take in its tail.", "The rest of the states lies in shells that aren't named, such as most elements' outer s, or in no orbital, as between the atoms. Most metals' empty p shells aren't projected on, so their neighbours' counts and shares take in part of that weight.", "The remaining notes are on the crystal's structure and ground state.", "r²SCAN puts the magnetic metals Cr, Fe and Co too low in energy beside many of their compounds, so one that has been made can seem unstable, most of all where that element is among its competing phases.", "r²SCAN can give a metal moments that are too large, or that the real one lacks, and can choose the wrong order.", "r²SCAN's large moments on Cr made several metals' volumes over 5% too large in our tests."], "structure": {"cell": {"a": 6.713, "c": 2.981}, "sites": [["Cr", "8h", 0.1987, 0.4001, 0], ["Mn", "2a", 0, 0, 0]], "relaxed_in": "r²SCAN", "starting_structure": "a calculated one from the Alexandria database"}, "values": {"filled_shells": {"Cr 3d": {"electrons_per_atom": 5.0, "centre_eV": -2.69, "lower_mark_eV": -4.2, "upper_mark_eV": -1.5}, "Mn 3d": {"electrons_per_atom": 5.6, "centre_eV": -3.53, "lower_mark_eV": -4.6, "upper_mark_eV": -1.8}}, "states_at_the_fermi_level_per_eV_per_atom": 0.58, "mean_states_per_eV_per_atom_in_ranges_from_the_fermi_level": {"−1.5 to 0 eV": 0.36, "−0.3 to 0 eV": 0.5, "0 to 0.3 eV": 0.61, "0 to 1.5 eV": 1.48}, "shares_at_the_fermi_level_percent": {"Cr 3d": 60, "Mn 3d": 19, "the rest": 21}, "states_at_the_fermi_level_per_eV_per_atom_of_its_element": {"Cr 3d": 0.44, "Mn 3d": 0.54}}, "ground_state": {"method": "r²SCAN", "program": "our DFT code", "energy_above_hull_meV_per_atom": 35, "magnetic_order": "antiferromagnetic"}, "notes_on_the_results": {"notes": ["Within 1.5 eV of the Fermi level the density of states, per eV and atom and averaged over about 0.1 eV, is highest (2.37) at +1.40 eV. Within 1.5 eV of the Fermi level it is lowest (0.13) at −0.70 eV."]}, "run_times": {"this_property": ["Our DFT code, r²SCAN single point with density of states (10 atoms, 432 k-points, 2,200-point k-mesh for the density of states, spin-polarised): 31 s on 16 vCPUs (AMD EPYC)."]}}